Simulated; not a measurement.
{"material": "ScPt₃ on SiGe(110)", "family": "metallic compounds on silicon and germanium", "design": {"semiconductor": "SiGe", "face": "(110)", "contact": "ScPt3"}, "name": "ScPt₃ on SiGe(110)", "semiconductor": "SiGe", "semiconductor_face": "(110)", "contact": "ScPt3", "contact_structure": "relaxed from COD 1523300", "contact_space_group": "Pm-3m", "spin": "none, so any magnetic order is left out", "terminating_element": null, "segregated_element": null, "method": "Periodic cells of alternating semiconductor and contact, each with two interfaces and its own orientation of the contact, which takes the strain. The learned potential PET-MAD chose each cell's endings and arrangement. Our DFT code then relaxed all but the semiconductor's middle in r²SCAN (PAW, 480 eV). A barrier joins r²SCAN's Fermi level to the bulk's HSE06 band edges through the electrostatic potential in that middle, with spin–orbit coupling in the valence edge. It and the interface energy are means of the cell's two interfaces. The interface energy is against the bulk semiconductor and the strained contact, whose strain energy is the learned potential's, at the chemical potentials given, which are in the middle of any range that is left free, and against the pure element for any added atoms. That with no reservoir has each cell at the potentials that favour it least, of those that the two crystals allow. A relaxation has settled once its forces are under 0.12 eV/Å and the next step promises under 0.03 eV, or once they are under 0.35 eV/Å and two steps have gained under 0.03 eV.", "check_against_measurements": {"summary": "This method failed its comparison with measurements on such contacts. Against published barriers of 12 compound contacts on Si and Ge, half of them sputtered nitrides and most with one reading, it was 0.30 eV off (root mean square). The difference between two contacts was 0.36 eV off, which is worse than the 0.26 eV of predicting none, and had the right sign in only 7 of 18 pairs that differ by 0.2 eV or more. Three of the nitrides, including the worst miss, had an amorphous layer at the interface, which the calculation lacks, but it fails without them too. SiGe and interface energies are unchecked. So these values are this method's, and aren't known to be a real contact's.", "properties": {}}, "notes": ["every interface is clean and at 0 K; the search lets the outer 3 to 4 Å of each crystal mix, which for a reactive metal can take up most or all of the contact, as that may be only 11 Å thick", "the search is short and can miss the lowest arrangement, and the barriers have no image lowering or band bending", "the k-mesh is shifted to leave out the zone's centre, so states at a band's very edge aren't sampled; a negative barrier means that the Fermi level lies in the band, and its size is rough", "VASP supplied the band edges' small steps from the k-mesh to the true extrema, and the spin–orbit shift", "SiGe is an ordered crystal, which stands for the alloy with equal parts"], "caution": "Some of these results are doubtful; see the notes after them.", "electron_barrier_eV": 0.77, "hole_barrier_eV": 0.26, "hse06_band_gap_eV": 1.03, "interface_energy_J_per_m2": -0.31, "interface_energy_with_no_reservoir_J_per_m2": 0.11, "values_are": "means over the cells", "cells_without_a_result": 0, "barrier_standard_error_eV": 0.14, "barrier_standard_error_is": "from the difference between a cell's two interfaces", "chemical_potentials_against_the_elements_eV": {"Si": 0.01, "Ge": 0.01, "Sc": -2.27, "Pt": -0.75}, "cells": [{"contact_face": "(110)", "contact_strains_percent": [-1.4, -1.4], "area_angstrom2": 43.5, "formula": "Ge24Pt30Sc9Si27", "electron_barrier_eV": 0.77, "hole_barrier_eV": 0.26, "interface_energy_J_per_m2": -0.31, "rough_electron_barriers_at_the_semiconductors_upper_and_lower_faces_from_the_field_in_its_middle_eV": [0.63, 0.92], "k_mesh": [4, 4, 1], "largest_force_eV_per_angstrom": 0.078, "relaxation_settled": true, "thickest_mixed_layer_angstrom": 2.4, "contact_atoms": 39, "contact_atoms_over_3.6_angstrom_from_the_semiconductors": 18, "structure_from_the_learned_potential": {"lattice_angstrom": [[3.921, 5.545, 0.0], [-3.921, 5.545, 0.0], [1.83, -2.835, 38.457]], "species": ["Pt", "Pt", "Pt", "Pt", "Sc", "Sc", "Pt", "Pt", "Si", "Ge", "Pt", "Pt", "Pt", "Si", "Ge", "Pt", "Ge", "Si", "Si", "Ge", "Si", "Ge", "Si", "Ge", "Si", "Si", "Ge", "Ge", "Si", "Si", "Ge", "Ge", "Si", "Si", "Ge", "Ge", "Si", "Si", "Ge", "Ge", "Si", "Si", "Ge", "Ge", "Si", "Si", "Ge", "Ge", "Si", "Si", "Ge", "Ge", "Si", "Si", "Ge", "Ge", "Ge", "Ge", "Si", "Si", "Si", "Si", "Pt", "Pt", "Sc", "Si", "Pt", "Pt", "Pt", "Pt", "Pt", "Sc", "Sc", "Pt", "Pt", "Pt", "Pt", "Pt", "Sc", "Sc", "Pt", "Pt", "Pt", "Pt", "Pt", "Pt", "Sc", "Sc", "Pt", "Pt"], "cartesian_positions_angstrom": [[0.125, 8.108, -15.997], [0.129, 10.887, -15.99], [0.13, 5.309, -15.966], [0.13, 2.612, -15.946], [2.139, 3.963, -14.561], [-1.9, 3.954, -14.555], [2.102, 6.735, -14.538], [-1.823, 6.739, -14.522], [0.154, 2.104, -13.489], [0.13, 5.731, -13.362], [0.169, 8.116, -13.056], [-3.794, 5.373, -13.037], [0.387, 3.837, -11.816], [2.775, 3.926, -11.594], [-1.975, 2.965, -11.477], [-1.845, 5.452, -11.044], [-2.252, 7.704, -10.231], [-0.049, 10.877, -10.036], [0.157, 5.332, -9.856], [2.009, 6.858, -9.684], [-1.974, 8.354, -7.896], [0.018, 9.701, -7.893], [-1.943, 2.761, -7.796], [0.003, 4.171, -7.773], [-3.914, 5.525, -5.912], [-0.006, 5.57, -5.856], [-1.968, 6.94, -5.924], [1.972, 6.918, -5.856], [-1.96, 8.317, -3.921], [-1.96, 2.772, -3.921], [0.0, 9.703, -3.921], [0.0, 4.158, -3.921], [0.0, 0.0, -1.96], [0.0, 5.545, -1.96], [-1.96, 6.931, -1.96], [1.96, 6.931, -1.96], [-1.96, 8.317, 0.0], [-1.96, 2.772, 0.0], [0.0, 9.703, 0.0], [0.0, 4.158, 0.0], [-3.921, 5.545, 1.96], [0.0, 5.545, 1.96], [-1.96, 6.931, 1.96], [1.96, 6.931, 1.96], [1.96, 2.772, 3.921], [-1.96, 2.772, 3.921], [0.0, 9.703, 3.921], [0.0, 4.158, 3.921], [-3.924, 5.546, 5.893], [-0.003, 5.524, 5.908], [-1.954, 6.925, 5.872], [1.951, 6.926, 5.872], [1.921, 8.311, 7.829], [-1.932, 8.309, 7.83], [-0.004, 4.119, 7.873], [-0.005, 9.749, 7.882], [1.92, 6.913, 9.763], [-1.932, 6.913, 9.765], [-0.006, -0.001, 9.926], [-0.007, 5.382, 9.945], [-1.983, 3.146, 11.422], [1.976, 3.144, 11.423], [-0.003, 9.894, 11.954], [-0.003, 4.195, 12.007], [-0.001, 6.844, 12.423], [-0.002, 0.945, 13.082], [2.101, 8.002, 13.686], [-2.106, 8.003, 13.686], [-1.93, 5.262, 13.783], [1.928, 5.26, 13.788], [-0.002, 6.692, 15.191], [-0.001, 9.411, 15.292], [-0.002, 3.925, 15.358], [-0.002, 1.102, 15.432], [-1.944, 8.057, 16.704], [1.94, 8.057, 16.708], [1.94, 5.28, 16.73], [-1.946, 5.28, 16.728], [-0.001, 1.121, 18.239], [-0.003, 6.666, 18.166], [-0.003, 3.888, 18.162], [-0.001, 9.436, 18.146], [-1.959, 5.276, 19.616], [1.955, 5.275, 19.599], [-1.958, 8.052, 19.614], [1.953, 8.056, 19.606], [-0.002, 9.441, 21.013], [-0.0, 3.889, 21.018], [-0.005, 1.12, 21.058], [0.001, 6.664, 21.048]]}, "structure_relaxed_in_r2scan": {"lattice_angstrom": [[3.921, 5.545, 0.0], [-3.921, 5.545, 0.0], [1.824, -2.817, 38.428]], "species": ["Pt", "Pt", "Pt", "Pt", "Sc", "Sc", "Pt", "Pt", "Si", "Ge", "Pt", "Pt", "Pt", "Si", "Ge", "Pt", "Ge", "Si", "Si", "Ge", "Si", "Ge", "Si", "Ge", "Si", "Si", "Ge", "Ge", "Si", "Si", "Ge", "Ge", "Si", "Si", "Ge", "Ge", "Si", "Si", "Ge", "Ge", "Si", "Si", "Ge", "Ge", "Si", "Si", "Ge", "Ge", "Si", "Si", "Ge", "Ge", "Si", "Si", "Ge", "Ge", "Ge", "Ge", "Si", "Si", "Si", "Si", "Pt", "Pt", "Sc", "Si", "Pt", "Pt", "Pt", "Pt", "Pt", "Sc", "Sc", "Pt", "Pt", "Pt", "Pt", "Pt", "Sc", "Sc", "Pt", "Pt", "Pt", "Pt", "Pt", "Pt", "Sc", "Sc", "Pt", "Pt"], "cartesian_positions_angstrom": [[0.14, 8.11, -15.979], [0.128, 10.868, -15.976], [0.135, 5.316, -15.98], [0.132, 2.59, -15.961], [2.124, 3.957, -14.563], [-1.874, 3.965, -14.545], [2.106, 6.734, -14.55], [-1.825, 6.728, -14.556], [0.168, 2.116, -13.491], [0.13, 5.716, -13.374], [0.169, 8.118, -13.098], [-3.78, 5.365, -13.057], [0.384, 3.835, -11.768], [2.778, 3.903, -11.641], [-1.956, 2.902, -11.536], [-1.856, 5.458, -11.048], [-2.288, 7.702, -10.211], [-0.072, 10.833, -10.024], [0.142, 5.308, -9.831], [2.005, 6.841, -9.688], [-1.978, 8.365, -7.871], [0.032, 9.703, -7.872], [-1.932, 2.746, -7.789], [-0.007, 4.179, -7.746], [-3.907, 5.532, -5.894], [-0.005, 5.575, -5.839], [-1.966, 6.942, -5.911], [1.973, 6.919, -5.849], [-1.96, 8.317, -3.921], [-1.96, 2.772, -3.921], [0.0, 9.703, -3.921], [0.0, 4.158, -3.921], [0.0, 0.0, -1.96], [0.0, 5.545, -1.96], [-1.96, 6.931, -1.96], [1.96, 6.931, -1.96], [-1.96, 8.317, 0.0], [-1.96, 2.772, 0.0], [0.0, 9.703, 0.0], [0.0, 4.158, 0.0], [-3.921, 5.545, 1.96], [0.0, 5.545, 1.96], [-1.96, 6.931, 1.96], [1.96, 6.931, 1.96], [1.96, 2.772, 3.921], [-1.96, 2.772, 3.921], [0.0, 9.703, 3.921], [0.0, 4.158, 3.921], [-3.922, 5.548, 5.888], [-0.001, 5.528, 5.895], [-1.953, 6.926, 5.864], [1.951, 6.927, 5.865], [1.924, 8.303, 7.819], [-1.928, 8.302, 7.816], [-0.001, 4.112, 7.852], [-0.002, 9.745, 7.872], [1.925, 6.922, 9.782], [-1.929, 6.918, 9.778], [-0.003, -0.001, 9.899], [-0.001, 5.378, 9.914], [-1.993, 3.148, 11.472], [1.988, 3.144, 11.464], [-0.005, 9.934, 11.933], [-0.0, 4.212, 11.99], [0.001, 6.826, 12.422], [-0.002, 0.96, 13.116], [2.068, 8.009, 13.729], [-2.069, 8.007, 13.721], [-1.922, 5.257, 13.756], [1.92, 5.258, 13.76], [-0.003, 6.674, 15.236], [0.0, 9.395, 15.313], [0.001, 3.929, 15.34], [0.004, 1.097, 15.442], [-1.958, 8.055, 16.705], [1.959, 8.05, 16.707], [1.957, 5.283, 16.71], [-1.952, 5.28, 16.712], [-0.003, 1.125, 18.24], [0.0, 6.668, 18.152], [0.003, 3.9, 18.146], [0.001, 9.438, 18.132], [-1.955, 5.276, 19.594], [1.957, 5.272, 19.588], [-1.957, 8.051, 19.592], [1.946, 8.059, 19.587], [-0.005, 9.442, 20.997], [-0.005, 3.893, 20.996], [-0.007, 1.126, 21.042], [-0.003, 6.66, 21.026]]}}], "notes_on_the_results": {"notes": ["at hole barriers under 0.13 eV the Fermi level is inside r²SCAN's own valence band, whose holes may hold the barrier up", "in its cell the two crystals have mixed, so the interface isn't abrupt: the barrier there is that of the mixed layer found, and not of the contact's own crystal and face, and the interface energy includes the heat of that reaction, as far as this thin cell and short search let it go", "the search could add or remove atoms at the chemical potentials given, as if from a reservoir, and the interface energy includes what that gained; had the two crystals been their only source, with pure elements left over, the same cells would give 0.11 J/m², or less if those elements reacted in turn"]}, "run_times": ["structure search with the learned potential PET-MAD, 3 runs (90 to 140 atoms): 616 to 963 s each on 16 vCPUs (AMD EPYC).", "r²SCAN relaxation in our DFT code (90 atoms): 51 s on 16 vCPUs (AMD EPYC).", "r²SCAN single point in our DFT code (90 atoms): 364 s on 16 vCPUs (AMD EPYC)."]}